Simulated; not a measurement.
{"subject": "Zn₂SnO₄ with Hf on 12.5% of the Zn sites (3.1×10²¹ cm⁻³)", "series": ["Dopants on 12.5% of the Zn sites of Zn₂SnO₄ (3.1×10²¹ cm⁻³)", "Hf on Zn in Zn₂SnO₄"], "host": {"name": "Zn₂SnO₄", "space_group": "P4_122", "conventional_vectors_ang": {"a": [6.133, 0.0, 0.0], "b": [0.0, 6.133, 0.0], "c": [0.0, 0.0, 8.615]}, "about": "Its lattice was relaxed beforehand in our DFT code, with r²SCAN. It's an inverse spinel with its octahedral Zn and Sn ordered.", "conduction_edge_at": "Γ", "valence_edge_at": "0.56 of the way from Γ to Z"}, "cell": {"about": "One neutral dopant in a periodic cell with the undoped lattice, so the dopants form an ordered array, all of them substitutional, with no pairs, clusters or compensating defects. It doesn't show whether so much can be dissolved, or how much of it would be active in a real sample. In particular, one neutral dopant can't form a negative DX centre by taking another's electron.", "formula": "Zn7Sn4O16Hf", "nearest_dopants_apart_ang": 6.1, "vectors_ang": [[6.133, 0.0, 0.0], [0.0, 6.133, 0.0], [0.0, 0.0, 8.615]]}, "structure": {"method": "r²SCAN in VASP 6.6.1 (our patched build), on a k-mesh of 4×4×4, shifted off Γ, with our own optimiser. PBEsol first relaxed 12 starts with no symmetry in a cell of 56 atoms: the dopant on each of the 2 distinct sites, and on the best one or two, with its neighbours moved out or in, with a bond broken in either of two ways, and shaken. r²SCAN then relaxed the lowest few there, each with the symmetry that it nearly had, and the best once more with no symmetry and a bond stretched. That search was repeated in a cell of 28 atoms, where free electrons cost more, and its best form, if new, was tried too. The lowest, and up to five others that might be lower at this concentration, were then relaxed in this cell. A form with less symmetry is taken only if it's lower by about 0.03 eV. In r²SCAN, a dopant whose valence differs from the replaced atom's began with a moment, and unless one is given lost it, or was lower without it. A hybrid's own relaxation, which wasn't run, might trap a carrier that this leaves free.", "known_error": "The search can miss a lower form for a dopant with two or more spare electrons. ", "site": "Zn 4a, beside 6 O", "point_group": "1", "keeps_the_site's_symmetry": false, "dopant's_move_ang": 0.08, "bonds_ang": ["O 1.974", "O 2.065", "O 2.090", "O 2.093", "O 2.100", "O 2.240"], "the_replaced_atom's_bonds_ang": ["O 2.049", "O 2.049", "O 2.109", "O 2.109", "O 2.211", "O 2.211"], "atoms_near_the_dopant_ang": ["Hf 0.000 0.000 0.000", "O 1.074 -1.639 -0.239", "O -1.585 -1.322 0.068", "O -0.036 0.259 2.073", "O 1.118 1.761 -0.169", "O -0.061 0.247 -2.084", "O -1.627 1.534 0.130", "Sn 2.910 -0.023 0.129", "Zn 1.353 -1.337 -2.236", "Zn -1.469 -1.312 2.278"], "other_forms": [{"energy_over_it_eV": 0.05, "site": "Zn 4a, beside 6 O", "point_group": "2", "keeps_the_site's_symmetry": true, "dopant's_move_ang": 0.01, "bonds_ang": ["O 2.008", "O 2.008", "O 2.089", "O 2.089", "O 2.126", "O 2.126"]}], "notes": ["Another site or form lies close, and the other methods might prefer it."]}, "lattice_strain": {"method": "r²SCAN in VASP 6.6.1 (our patched build): the doped cell's stress, less the undoped cell's and corrected for the plane waves' cutoff and the forces left on its atoms, over the host's stiffness. This is the strain that would free the cell, to first order, averaged over the dopant's orientations. It includes the free carriers' own effect. The bands below are at the undoped lattice, and the gap's further change is the undoped host's under this strain, in r²SCAN.", "known_error": "Against measured lattices, for 17 dopants in Si, Ge, diamond, GaAs, GaSb and two oxides, the median error in the strain over the dopants' density was 0.25 Å³, or 9%, with every sign right, which passed our check. In those oxides, Nb's in SrTiO₃ was 1% too large, and Sn's in In₂O₃ 37% too small. It has no layered host.", "mean_linear_strain_percent": 1.385, "by_axis_percent": {"across c": 1.328, "along c": 1.499}, "linear_strain_over_the_dopants'_density_ang3": 4.49, "gap's_further_change_eV": -0.176}, "bands": {"method": "Each method is a self-consistent run in VASP 6.6.1 (our patched build) on the structure above, with a Gaussian smearing of 0.08 eV and no spin–orbit coupling. Our own script unfolds its orbitals by projecting them on the host's Bloch states. A doped cell's band edge is where most of the weight of the host's edge state has gone, so the dopant's own states may lie in the gap beyond it. Where the dopant splits degenerate states, an edge or valley is the mean of those that fold onto one k-point of the cell. Changes are from the same cell with no dopant, and an edge's own shift is against the mean potential at the cores of the host's atoms beyond the dopant's neighbours. A share on an atom is that of the weight within all the atoms' spheres. Carriers count as free where over half of their orbital (or 35%, if that gives a whole number of them) lies on the host's few states nearest the edge, or nearly all on its nearest dozen, and the edge itself holds some. Two filled orbitals that share one such state evenly count as one. The plane waves reach 430 eV, with the PAW files Hf_pv, O_GW, Sn_d and Zn_GW. Levels are from the doped cell's valence edge, and their ranges are over the k-points that were run. The dopant's own are the states with over a quarter of their weight on it, within the energies that were looked at. For these levels, an edge that isn't well defined is taken as the undoped cell's, aligned by the potential at the cores, or, in a cell with no free carriers or partly filled band, as its lowest empty level, if that is higher.", "known_error": "Which of a dopant's carriers are bound, and its own levels, weren't checked against measurements, and one dopant in a cell can't be a mixture of charge states. Mo on 6.25% of In₂O₃'s In sites has no free electrons here in HSE06, though measured Mo-doped films have 2 to 5×10²⁰ cm⁻³. In our tests on F in ZnO and Al in Si, a cutoff of 620 eV with finer grids moved the meta-GGAs' change of gap, Fermi level and mass by at most 1%. For Al in 54 atoms of Si, a finer k-mesh moved HSE06's by 3%, 1% and under 1%. The array's shape matters. For 147 dopants in two shapes of cell, scaled to one concentration, r²SCAN's change of gap differed by a median of 0.012 eV (28% of it), and for one in ten by over 0.04 eV, or more than its own size.", "HSE06, a screened hybrid": {"k_mesh": "3×3×3, through Γ", "spin": "It was run without spin.", "outcome": "It gives no free carriers.", "undoped_gap_eV": 3.228, "conduction_edge": {"note": "It isn't well defined, since the dopant spreads its weight over levels that lie well apart.", "split_between": [{"shift_eV": -1.247, "weight_percent": 60}, {"shift_eV": 1.118, "weight_percent": 33}]}, "valence_edge": {"shift_eV": -0.08, "weight_kept_percent": 64, "on_the_dopant_percent": 0.7, "split_between": [{"shift_eV": -0.219, "weight_percent": 9}, {"shift_eV": -0.028, "weight_percent": 47}]}, "gap_between_the_cell's_filled_and_empty_bands_at_the_k_points_run_eV": 1.198, "impurity_bands_in_the_gap": [{"range_at_its_few_k_points_eV": [0.02, 0.23], "on_the_dopant_percent": 1, "on_its_neighbours_percent": 13, "can_hold_electrons": 2}, {"range_at_its_few_k_points_eV": [2.06, 3.23], "on_the_dopant_percent": 2, "on_its_neighbours_percent": 37, "can_hold_electrons": 2}], "dopant's_own_levels": [{"shell": "d", "lies": "in the conduction band", "mean_eV": 6.92, "range_eV": [6.1, 8.01], "filled_percent": 0, "on_the_dopant_percent": 41}], "energies_looked_at_eV": [-0.9, 7.9], "notes": ["Its k-mesh is too coarse to give a wide band's mean level or filling, and may part one such band into several entries."]}, "r²SCAN, a meta-GGA": {"k_mesh": "6×6×6, shifted off Γ", "spin": "It was run without spin.", "outcome": "It gives no free carriers.", "undoped_gap_eV": 2.006, "conduction_edge": {"note": "It isn't well defined, since the dopant spreads its weight over levels that lie well apart.", "split_between": [{"shift_eV": -0.662, "weight_percent": 71}, {"shift_eV": 1.227, "weight_percent": 23}]}, "valence_edge": {"shift_eV": -0.087, "weight_kept_percent": 66, "on_the_dopant_percent": 0.5, "split_between": [{"shift_eV": -0.219, "weight_percent": 11}, {"shift_eV": -0.158, "weight_percent": 8}, {"shift_eV": -0.054, "weight_percent": 9}, {"shift_eV": 0.001, "weight_percent": 35}]}, "gap_between_the_cell's_filled_and_empty_bands_at_the_k_points_run_eV": 0.517, "impurity_bands_in_the_gap": [{"mean_eV": 0.15, "range_eV": [0.02, 0.26], "filled_percent": 100, "on_the_dopant_percent": 1, "on_its_neighbours_percent": 9, "can_hold_electrons": 2}, {"range_eV": [1.43, 2.8], "filled_percent": 100, "on_the_dopant_percent": 2, "on_its_neighbours_percent": 39, "can_hold_electrons": 2}], "dopant's_own_levels": [{"shell": "d", "lies": "in the conduction band", "mean_eV": 5.56, "range_eV": [4.53, 6.63], "filled_percent": 0, "on_the_dopant_percent": 43}], "energies_looked_at_eV": [-0.9, 6.8]}, "TASK, a meta-GGA made for band gaps": {"k_mesh": "6×6×6, shifted off Γ", "spin": "It was run without spin.", "outcome": "It gives no free carriers.", "undoped_gap_eV": 2.893, "conduction_edge": {"note": "It isn't well defined, since the dopant spreads its weight over levels that lie well apart.", "split_between": [{"shift_eV": -1.124, "weight_percent": 57}, {"shift_eV": 0.965, "weight_percent": 36}]}, "valence_edge": {"shift_eV": -0.095, "weight_kept_percent": 64, "on_the_dopant_percent": 0.3, "split_between": [{"shift_eV": -0.228, "weight_percent": 10}, {"shift_eV": -0.142, "weight_percent": 11}, {"shift_eV": -0.024, "weight_percent": 41}]}, "gap_between_the_cell's_filled_and_empty_bands_at_the_k_points_run_eV": 0.957, "conduction_band_at_the_level_that_one_electron_for_each_dopant_would_reach": {"slope_over_the_undoped_band's": 0.91, "with_only_the_seven_nearest_put_down_to_the_array": 0.9, "with_the_array's_own_slowing": 0.68, "weight_kept_percent": 62, "on_the_dopant_percent": 5.3, "mostly_in_its_shell": "d", "on_the_replaced_atom_when_undoped_percent": 1.6}, "impurity_bands_in_the_gap": [{"mean_eV": 0.17, "range_eV": [0.05, 0.29], "filled_percent": 100, "on_the_dopant_percent": 1, "on_its_neighbours_percent": 9, "can_hold_electrons": 2}, {"mean_eV": 2.64, "range_eV": [1.86, 3.0], "filled_percent": 100, "on_the_dopant_percent": 2, "on_its_neighbours_percent": 40, "can_hold_electrons": 2}], "dopant's_own_levels": [{"shell": "d", "lies": "in the conduction band", "mean_eV": 6.31, "range_eV": [5.31, 7.43], "filled_percent": 0, "on_the_dopant_percent": 44}], "energies_looked_at_eV": [-0.9, 7.5]}, "LAK, a meta-GGA made for gaps and bonding": {"k_mesh": "6×6×6, shifted off Γ", "spin": "It was run without spin.", "outcome": "It gives no free carriers.", "undoped_gap_eV": 2.266, "conduction_edge": {"note": "It isn't well defined, since the dopant spreads its weight over levels that lie well apart.", "split_between": [{"shift_eV": -0.733, "weight_percent": 69}, {"shift_eV": 1.196, "weight_percent": 25}]}, "valence_edge": {"shift_eV": -0.075, "weight_kept_percent": 64, "on_the_dopant_percent": 0.4, "split_between": [{"shift_eV": -0.216, "weight_percent": 11}, {"shift_eV": -0.141, "weight_percent": 9}, {"shift_eV": -0.003, "weight_percent": 43}]}, "gap_between_the_cell's_filled_and_empty_bands_at_the_k_points_run_eV": 0.608, "impurity_bands_in_the_gap": [{"mean_eV": 0.16, "range_eV": [0.03, 0.27], "filled_percent": 100, "on_the_dopant_percent": 1, "on_its_neighbours_percent": 9, "can_hold_electrons": 2}, {"mean_eV": 2.54, "range_eV": [1.61, 2.93], "filled_percent": 100, "on_the_dopant_percent": 2, "on_its_neighbours_percent": 39, "can_hold_electrons": 2}], "dopant's_own_levels": [{"shell": "d", "lies": "in the conduction band", "mean_eV": 5.77, "range_eV": [4.76, 6.85], "filled_percent": 0, "on_the_dopant_percent": 46}], "energies_looked_at_eV": [-0.9, 7.0]}}, "run_times": ["PBEsol relaxation of a doped cell in VASP, 24 runs (28 to 56 atoms): 54 to 1,094 s each on 8 vCPUs (AMD EPYC, Intel Xeon).", "r²SCAN relaxation of a doped cell in VASP, 7 runs (28 to 56 atoms): 550 to 3,994 s each on 32 vCPUs (AMD EPYC, Intel Xeon).", "r²SCAN relaxation of a doped cell in VASP, 4 runs (28 atoms): 1,191 to 4,786 s each on 16 vCPUs (AMD EPYC, Intel Xeon).", "r²SCAN bands of the doped cell in VASP (28 atoms): 892 s on 32 vCPUs (AMD EPYC).", "r²SCAN stress of the doped cell in VASP (28 atoms): 948 s on 32 vCPUs (AMD EPYC).", "r²SCAN stress of the undoped cell in VASP (28 atoms): 260 s on 16 vCPUs (Intel Xeon).", "r²SCAN bands of the undoped cell in VASP (28 atoms): 406 s on 16 vCPUs (AMD EPYC).", "r²SCAN bands of the undoped cell with carriers in a uniform background in VASP (28 atoms): 432 s on 16 vCPUs (AMD EPYC).", "TASK bands of the doped cell in VASP (28 atoms): 909 s on 32 vCPUs (AMD EPYC).", "TASK bands of the undoped cell in VASP (28 atoms): 573 s on 16 vCPUs (Intel Xeon).", "TASK bands of the undoped cell with carriers in a uniform background in VASP (28 atoms): 384 s on 16 vCPUs (Intel Xeon).", "LAK bands of the doped cell in VASP (28 atoms): 574 s on 32 vCPUs (Intel Xeon).", "LAK bands of the undoped cell in VASP (28 atoms): 308 s on 16 vCPUs (Intel Xeon).", "LAK bands of the undoped cell with carriers in a uniform background in VASP (28 atoms): 329 s on 16 vCPUs (AMD EPYC).", "HSE06 bands of the doped cell in VASP (28 atoms): 5,074 s on 32 vCPUs (AMD EPYC).", "HSE06 bands of the undoped cell in VASP (28 atoms): 2,607 s on 32 vCPUs (AMD EPYC).", "HSE06 bands of the undoped cell with carriers in a uniform background in VASP (28 atoms): 3,022 s on 32 vCPUs (AMD EPYC)."]}